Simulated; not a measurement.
{"formula": "C18H9N5", "space_group": "P-1", "property": "Bader charges", "method": {"name": "r²SCAN+rVV10, with Bader's analysis of the density", "program": "our DFT code", "known_error": "In our tests on over 100 crystals, our DFT code's and VASP's mean charges of an element differed by 0.01 e in the median, and by about 0.3 e at most, in perchlorates, where our DFT code's match a calculation with all the electrons."}, "notes": ["Sites are numbered by element in the order of the structure's list, and are given only where an element's atoms differ by 0.05 e or more.", "A Bader charge is not an oxidation state: in a salt it's usually smaller, and in an alloy it also counts how the atoms share the space.", "Our own script averages the atoms' charges, and gives any maximum of the density on a bond between two like atoms of a non-metal or metalloid to those atoms."], "caution": "The crystal's structure or ground state is in some doubt; see the notes after the results.", "structure": {"cell": {"a": 6.915, "b": 7.6, "c": 13.241, "alpha": 78.84, "beta": 77.65, "gamma": 75.14}, "sites": [["C", "2i", 0.1192, 0.263, 0.0986], ["C", "2i", 0.1467, 0.0437, 0.2733], ["C", "2i", 0.1653, 0.0868, 0.166], ["C", "2i", 0.1637, 0.8059, 0.4255], ["C", "2i", 0.184, 0.8575, 0.3154], ["C", "2i", 0.2246, 0.0571, 0.9922], ["C", "2i", 0.2259, 0.9531, 0.0986], ["C", "2i", 0.2398, 0.7216, 0.2486], ["C", "2i", 0.265, 0.7678, 0.1397], ["C", "2i", 0.2709, 0.5334, 0.2937], ["C", "2i", 0.2892, 0.9861, 0.899], ["C", "2i", 0.3007, 0.0916, 0.7933], ["C", "2i", 0.3012, 0.28, 0.7744], ["C", "2i", 0.3041, 0.3772, 0.6743], ["C", "2i", 0.3152, 0.0032, 0.7072], ["C", "2i", 0.3105, 0.2893, 0.5903], ["C", "2i", 0.3191, 0.1012, 0.6072], ["C", "2i", 0.3479, 0.792, 0.9034], ["H", "2i", -0.0099, 0.5408, 0.0851], ["H", "2i", 0.018, 0.4271, 0.2102], ["H", "2i", 0.1023, 0.1469, 0.325], ["H", "2i", 0.3146, 0.6584, 0.0922], ["H", "2i", 0.3045, 0.3485, 0.8381], ["H", "2i", 0.311, 0.3657, 0.5123], ["H", "2i", 0.3044, 0.5226, 0.6607], ["H", "2i", 0.3221, 0.8567, 0.7187], ["H", "2i", 0.3256, 0.0306, 0.5425], ["N", "2i", 0.0475, 0.4235, 0.1327], ["N", "2i", 0.1467, 0.7669, 0.5153], ["N", "2i", 0.1514, 0.2419, 0.9986], ["N", "2i", 0.2919, 0.3805, 0.3312], ["N", "2i", 0.3953, 0.6346, 0.9016]], "relaxed_in": "r²SCAN+rVV10", "starting_structure": "a measured one from the Crystallography Open Database"}, "values": {"mean_charges_e": {"C": 0.26, "H": 0.19, "N": -1.27}, "charges_of_unlike_sites_e": {"C1": 1.24, "C2": 0.03, "C3": -0.02, "C4": 0.95, "C5": 0.13, "C6": 0.49, "C7": -0.02, "C8": 0.12, "C9": 0.03, "C10": 0.94, "C11": 0.11, "C12": -0.01, "C13": -0.06, "C14": -0.06, "C15": -0.04, "C16": -0.04, "C17": -0.03, "C18": 0.91, "H1": 0.51, "H2": 0.45, "H3": 0.15, "H4": 0.15, "H5": 0.1, "H6": 0.09, "H7": 0.07, "H8": 0.07, "H9": 0.07, "N1": -1.31, "N2": -1.25, "N3": -1.25, "N4": -1.25, "N5": -1.27}, "mean_basin_volumes_Å3": {"C": 9.8, "H": 5.4, "N": 19.6}}, "ground_state": {"method": "r²SCAN+rVV10", "program": "our DFT code", "energy_above_hull_meV_per_atom": 274, "magnetic_order": "none"}, "notes_on_the_results": {"notes": ["The remaining notes are on the crystal's structure and ground state.", "Its volume ends 6% smaller than in the measured structure from which it began. The calculation leaves out thermal and zero-point expansion.", "In our tests on crystals of molecules, so narrow a gap in r²SCAN+rVV10 was typically 25 to 40% narrower than HSE06's, which may itself be too narrow."]}, "run_times": {"this_property": ["Our DFT code, r²SCAN+rVV10 single point with Bader charges (64 atoms, 72 k-points): 32 s on 16 vCPUs (AMD EPYC)."]}}